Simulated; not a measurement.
{"formula": "Co4Nb2O9", "space_group": "P-3c1", "property": "relaxed structure and ground state", "method": {"name": "r²SCAN+D3", "program": "dft", "in_general": "The crystal is relaxed with density functional theory in a plane-wave PAW code, using r²SCAN+D3, with spin. That is r²SCAN, a meta-GGA functional, with the D3(BJ) correction for dispersion forces. DFT starts from a learned potential's guess (PET-MAD or PET-OMat) where that lies near the starting structure, and from the starting structure too where the guess goes far. A few collinear magnetic orders are tried wherever a moment survives, and the relaxation keeps the starting symmetry unless such an order lowers it. All this is at 0 K, for perfectly ordered crystals, without zero-point energy, spin–orbit coupling or a Hubbard U. D3 adds an attraction between pairs of atoms, whose strength goes by their elements and their numbers of neighbours. It is used with Becke–Johnson damping and without its three-body term. D4 has one, but its pair terms differ too, since they depend on charges and have other fitted numbers. In the binding between layers, chains or molecules, that difference outweighed the triples in about half of 38 crystals that we compared. For some elements the pairs' strength can change abruptly with the number of neighbours, which put steps of up to 75 meV per atom in the energies of their measured crystals as we scaled the cells. Such steps turned up with Cr, Mn, Fe, Co, Ni, Ge, Mo, Tc, Ru, Pd, In, Sn, W, Re, Tl and Pb, though seldom with some of them."}, "notes": ["The dispersion term of r²SCAN+D3 can change abruptly with an atom's number of neighbours. As we scaled measured crystals' cells, this put steps of up to 15 meV per atom in the energies of some with Co. We didn't check this crystal or its elements' references for such a step. One could make its cell and energy wrong."], "caution": "Some of these results are doubtful; see the notes after them.", "structure": {"cell": {"a": 5.133, "c": 14.069}, "sites": [["Co", "4d", "1/3", "2/3", 0.0159], ["Co", "4d", "1/3", "2/3", 0.3078], ["Nb", "4c", 0, 0, 0.1421], ["O", "6f", 0.2914, 0, 0.25], ["O", "12g", 0.0216, 0.3443, 0.9161]], "relaxed_in": "r²SCAN+D3", "starting_structure": "a measured one from the Crystallography Open Database", "before_relaxation": {"space_group": "P-3c1", "cell": {"a": 5.174, "c": 14.146}, "sites": [["Co", "4d", "1/3", "2/3", 0.0138], ["Co", "4d", "1/3", "2/3", 0.307], ["Nb", "4c", 0, 0, 0.1422], ["O", "6f", 0.2876, 0, 0.25], ["O", "12g", 0.0235, 0.3414, 0.9153]]}}, "values": {"volume_Å3_per_atom": 10.7, "density_g_per_cm3": 5.85, "formation_energy_eV_per_atom": -1.962, "band_gap_eV": 0.94, "least_direct_gap_eV": 0.94, "magnetic_order": "antiferromagnetic", "net_spin_moment_μB_per_formula_unit": 0.0, "largest_atomic_spin_moment_μB": 2.53}, "measured": ["Measured at 297 K: a = 5.174 Å and c = 14.146 Å (Acta Crystallographica E, 2006; COD 2208889). The relaxed volume is 2.1% smaller. In the measured cell, the relaxed fractional coordinates put every atom within 0.03 Å of its measured place."], "notes_on_the_results": {"notes": ["Relaxed Co₄Nb₂O₉: space group P-3c1, 30 atoms in the primitive cell, 10.70 Å³ per atom, 5.85 g/cm³", "Neighbours: Co1 has 6 O (3 at 2.03 and 3 at 2.15 Å) [CoO₆ octahedron, angles 82 to 100°]. Co2 has 6 O (3 at 2.00 and 3 at 2.23 Å) [CoO₆ octahedron, uneven bonds, angles 78 to 105°]. Nb has 6 O (3 at 1.90 and 3 at 2.13 Å) [NbO₆ octahedron, uneven bonds, angles 75 to 103°]. O1 has 2 Co at 2.00 Å and 2 Nb at 2.13 Å. O2 has 1 Nb at 1.90 Å and 3 Co (1 at 2.03, 1 at 2.15 and 1 at 2.23 Å). The shortest Co–Co distance is 2.93 Å, Nb–Nb 3.04 Å and Co–Nb 3.05 Å.", "Formation energy: −1.962 eV per atom, from ferromagnetic fcc Co (space group Fm-3m; r²SCAN+D3 puts this form 24 meV per atom lower than hcp Co), bcc Nb (space group Im-3m) and O₂ molecules.", "D3's coefficients for Co aren't steady in this crystal. As its lengths go from 85% to 102%, their change moves D3's energy by 11.7 meV per atom, by the program s-dftd3. In our tests of HSE06+D3, crystals in which it moved by over 8 meV per atom typically came out 2% larger in volume than in r²SCAN+rVV10, and others 3% smaller. So this cell and its energy may be false.", "Magnetism: antiferromagnetic, with no net moment. Spins are parallel out to 3.00 Å, and opposed in all of the Co2–Co2 pairs at 3.38 Å and in none of the Co1–Co2 pairs at 3.86 Å. The spins form (001) layers 1.6 to 2.7 Å apart, three up and three down. The moments within atomic spheres, whose radii are about 0.4 of each atom's shortest bond and so grow with it, are Co1 ±2.53, Co2 ±2.50, O2 ±0.10 μB.", "No state is clearly lower than this one, of those found from 53 collinear starts. On the structure relaxed from parallel spins, rougher runs with fewer k-points give the states these energies in meV per Co, by the share of pairs that are opposed: this order (none of Co1–Co2 at 2.93 Å, none of Co1–Co1 at 3.00 Å and all of Co2–Co2 at 3.38 Å), −2.6; none of Co1–Co2 at 2.93 Å, 1/3 of Co1–Co1 at 3.00 Å and 1/3 of Co2–Co2 at 3.38 Å, −2.1; none of Co1–Co2 at 2.93 Å, 1/3 of Co1–Co1 at 3.00 Å and 2/3 of Co2–Co2 at 3.38 Å, −1.0; parallel, 0; all of Co1–Co2 at 2.93 Å, none of Co1–Co1 at 3.00 Å and all of Co2–Co2 at 3.38 Å, +2.0. With the full k-points, and relaxed only where that promised a gain, this state lies 2.6 meV per Co below parallel spins. Relaxing this order promised next to no gain, so its structure is the one to which the parallel start relaxed. The list leaves out further states, from −0.7 up.", "Band gap (r²SCAN+D3): 0.94 eV, direct, at A. The conduction bands are as low at Γ, to within 0.01 eV."], "on_the_method": {"caveats": ["D3's coefficients for Co aren't steady in this crystal. As its lengths go from 85% to 102%, their change moves D3's energy by 11.7 meV per atom, by the program s-dftd3. In our tests of HSE06+D3, crystals in which it moved by over 8 meV per atom typically came out 2% larger in volume than in r²SCAN+rVV10, and others 3% smaller. So this cell and its energy may be false.", "D3's coefficients change steeply with this crystal's size, which may have given it a false cell, energy, modulus or magnetic order."]}}, "run_times": {"this_calculation": ["The learned potential PET-OMat, first guess at the structure, which DFT may not use (30 atoms): 7 s on 4 vCPUs (Intel Xeon).", "r²SCAN+D3 single point, 12 runs (30 atoms): from 11 s (50 k-points, light settings) to 33 s (50 k-points, spin-polarised, light settings) on 4 vCPUs (AMD EPYC), summing to 5.1 min.", "r²SCAN+D3 single point, 45 runs (spin-polarised): from 6 s (30 atoms, 72 k-points, light settings) to 56 s (30 atoms, 144 k-points) on 16 vCPUs, summing to 14 min.", "r²SCAN+D3 relaxation, 2 runs (72 k-points, spin-polarised, 7 steps): 47 s (30 atoms) and 1.8 min (60 atoms) on 16 vCPUs.", "r²SCAN+D3 single point, 3 runs (30 atoms, 50 k-points, spin-polarised, light settings): 49 s to 5.5 min each on 16 vCPUs, summing to 8.7 min.", "r²SCAN+D3 single point, with its SCF unconverged (30 atoms, 50 k-points, spin-polarised, light settings): 86 s on 16 vCPUs (Intel Xeon).", "r²SCAN+D3 single point with band energies, 2 runs (30 atoms, 144 k-points, spin-polarised): 14 s (bands at 8 k-points) and 93 s (bands at 79 k-points) on 16 vCPUs (AMD EPYC).", "s-dftd3, D3 dispersion energies at several volumes (30 atoms): 1 s on 4 vCPUs (Intel Xeon).", "Together these used 7.9 vCPU-hours."]}}